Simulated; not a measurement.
{"formula": "Pd5Pt2Au2", "space_group": "P-1", "property": "electric field gradients and quadrupole couplings", "method": {"name": "r²SCAN", "program": "our DFT code", "known_error": "These runs use our DFT code's usual PAW data, as the ground state did."}, "notes": ["The gradients are for atoms at rest. Vzz is the tensor's principal value of largest size. A coupling is the size of eQVzz/h, for the isotope's tabulated quadrupole moment Q (Stone, IAEA, INDC(NDS)-0833, 2021). A site's number counts its element's sites in the structure's order.", "Spin–orbit coupling is left out, which can move the gradients at and beside Pt and Au. In our tests it moved some heavy elements' by next to nothing, and Bi's in Bi₂Se₃ by over half.", "We haven't compared a gradient at Pt with measurement, so the known error doesn't cover it.", "The gradients are those of the magnetic state, whose order, uneven filling of the orbitals or slight distortion can give a site a gradient or an asymmetry that the structure's symmetry forbids. Where it makes a site's atoms differ, the largest is given. An NQR line leaves out the hyperfine field of that order, which would split it."], "caution": "Some of these results are doubtful; see the notes after them.", "values": {"sites": {"Pd1": {"Vzz_1e21_V_per_m2": 2.43, "asymmetry": 0.45, "isotope": "105Pd", "quadrupole_coupling_size_MHz": 38.8, "highest_NQR_line_MHz": 11.2}, "Pd2": {"Vzz_1e21_V_per_m2": -1.22, "asymmetry": 0.13, "isotope": "105Pd", "quadrupole_coupling_size_MHz": 19.5, "highest_NQR_line_MHz": 5.84}, "Pd3": {"Vzz_1e21_V_per_m2": -1.95, "asymmetry": 0.09, "isotope": "105Pd", "quadrupole_coupling_size_MHz": 31.1, "highest_NQR_line_MHz": 9.31}, "Pt": {"Vzz_1e21_V_per_m2": 2.88, "asymmetry": 0.5}, "Au": {"Vzz_1e21_V_per_m2": 0.91, "asymmetry": 0.96, "Vzz_axis": "at 15° to its shortest bond (to Pd)", "isotope": "197Au", "quadrupole_coupling_size_MHz": 12.1, "highest_NQR_line_MHz": 6.9}}}, "structure": {"cell": {"a": 4.838, "b": 4.86, "c": 6.276, "alpha": 75.07, "beta": 82.83, "gamma": 80.43}, "sites": [["Pd", "1a", 0, 0, 0], ["Pd", "2i", 0.1115, 0.5504, 0.7745], ["Pd", "2i", 0.2199, 0.1117, 0.5558], ["Pt", "2i", 0.33, 0.6661, 0.3404], ["Au", "2i", 0.443, 0.2228, 0.1133]], "relaxed_in": "r²SCAN", "starting_structure": "a calculated one from the Alexandria database"}, "ground_state": {"method": "r²SCAN", "program": "our DFT code", "energy_above_hull_meV_per_atom": 51, "magnetic_order": "ferromagnetic", "kind_of_order_is_decided_in_this_method": false}, "notes_on_the_results": {"notes": ["By Löwdin's projections in our DFT code, Au's d orbitals hold 9.70 electrons, and dxy + dx²−y² − (dxz + dyz)/2 − dz² is −0.01, with z along the axis of Vzz. These counts move charge from anions to cations, so they compare only between sites with like neighbours, and to about 0.03 electron. A positive imbalance makes Vzz more positive, but uneven p orbitals, which aren't counted, often outweigh it.", "The gradient at Pd1, Pd2, Pd3 and Pt is what is left of large parts that cancel. In our repeats of gradients over 0.3 × 10²¹ V/m² that passed our other checks, our DFT code's and VASP's sizes differed by over a quarter at 3 of 36 sites of Pd.", "The gradient at Au is less sure than the known error says. Those of linear gold(I) were 11 to 38% too small, and those of square-planar gold(III) up to 1.9 mm/s off, most of all where the measured one is near zero.", "At Pd1, Pd2, Pd3 and Pt, a coarser mesh of k-points may change the gradient by up to a quarter, or by 0.04 × 10²¹ V/m² where it is small.", "Where the asymmetry is near 1, Vzz's sign and axis say little.", "The remaining notes are on the crystal's structure and ground state.", "The magnetic order is undecided, since the lowest states are too close to rank with confidence. DFT often gives a metal weak moments that the real one lacks, so this one's may not be real.", "The moments vanish in a run with spin–orbit coupling, so the magnetic order that is given may exist only without it."]}, "run_times": {"this_property": ["Our DFT code, r²SCAN single point with electric field gradients (9 atoms, 3,060 k-points, spin-polarised): 4.4 min on 60 vCPUs (Intel Xeon).", "Our DFT code, r²SCAN single point with electric field gradients on a coarser k-mesh as a check (9 atoms, 1,430 k-points, spin-polarised): 3.7 min on 16 vCPUs (Intel Xeon).", "Our DFT code, r²SCAN single point (9 atoms, 640 k-points, spin-polarised): 88 s on 16 vCPUs (AMD EPYC).", "Together these used 5.8 vCPU-hours."]}}